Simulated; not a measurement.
{"formula": "Ba6Rh2Cu", "space_group": "C2/m", "property": "one free layer's structure and bands, and the energy to peel it off the crystal", "method": {"name": "r²SCAN+rVV10", "program": "dft", "known_error": "In our tests its exfoliation energies lay within the wide scatter of measurements for three crystals and 35% under the one measurement for a fourth, and of gapless layers only graphene has been compared, whose work function it put 0.3 eV too low."}, "notes": ["The layer's values leave out spin–orbit coupling.", "The layer was relaxed with about 14 Å of vacuum between its images, keeping its symmetry, and wasn't tested for distortions or unstable vibrations. Its cell is converged to about 0.3% by its stress, with any steps made between relaxations in fixed cells.", "The space group and the ground state are the bulk crystal's, as are the sizes of the errors in the later notes, though their warnings about the method hold for the layer too."], "caution": "Some of these results are doubtful; see the notes after them.", "structure": {"free_layer": {"layer_group_in_its_standard_setting": "c2/m11", "cell": {"a": 4.523, "b": 11.963, "gamma": 100.9}, "columns": ["element", "x", "y", "height_Å"], "atoms": [["Ba", 0.8851, 0.7703, -1.688], ["Ba", 0.562, 0.124, -1.619], ["Ba", 0.2211, 0.4422, -1.569], ["Ba", 0.7789, 0.5578, 1.569], ["Ba", 0.438, 0.876, 1.619], ["Ba", 0.1149, 0.2297, 1.688], ["Rh", 0.3376, 0.6752, -0.036], ["Rh", 0.6624, 0.3248, 0.036], ["Cu", 0.0, 0.0, 0.0]], "relaxed_in": "r²SCAN+rVV10"}, "bulk_crystal": {"cell": {"a": 19.327, "b": 4.52, "c": 8.982, "beta": 102.14}, "sites": [["Ba", "4i", 0.1679, 0, 0.1055], ["Ba", "4i", 0.1713, 0, 0.566], ["Ba", "4i", 0.4912, 0, 0.7478], ["Rh", "4i", 0.3412, 0, 0.6764], ["Cu", "2a", 0, 0, 0]], "relaxed_in": "r²SCAN+rVV10", "starting_structure": "a calculated one from the Alexandria database"}}, "values": {"exfoliation_energy_meV_per_Å2": 29.9, "exfoliation_energy_meV_per_atom": 176, "layer_band_gap_eV": 0.0, "layer_states_at_fermi_level_per_eV_per_atom": 0.55, "layer_work_function_eV": 2.18, "layer_magnetic_order": "none", "layer_thickness_between_outermost_nuclei_Å": 3.38, "layer_strain_when_freed_percent": {"least": 0.1, "greatest": 0.2}, "layer_spacing_in_the_crystal_Å": 7.24, "shortest_contact_between_layers_Å": 4.53}, "ground_state": {"method": "r²SCAN+rVV10", "program": "dft", "energy_above_hull_meV_per_atom": 63, "magnetic_order": "none"}, "notes_on_the_results": {"notes": ["Those differ slightly, which adds to the error of any difference between the runs, and can by itself fail a check.", "The shortest contact between the crystal's layers is Ba–Ba, which may be partly a chemical bond, unlike those in the van der Waals crystals of our tests.", "The remaining notes are on the crystal's structure and ground state.", "No moments are counted, by the atomic spheres and the net moment, but the run that gives the ground state's energy is spin-polarised, which the real crystal may not be. Its spin density's absolute value adds up to 0.10 μB per atom. Other results here may be for a state without spin."]}, "run_times": {"this_property": ["r²SCAN+rVV10 single point, 9 runs (9 atoms, 540 k-points): 37 to 42 s each on 16 vCPUs (AMD EPYC), summing to 5.8 min.", "r²SCAN+rVV10 single point, 4 runs (9 atoms, 60 k-points, cell with vacuum): from 33 s to 2.2 min (spin-polarised) on 16 vCPUs (AMD EPYC), summing to 5.2 min.", "r²SCAN+rVV10 relaxation in a fixed cell, 5 runs (9 atoms, 60 k-points, cell with vacuum): from 63 s (2 steps) to 3.7 min (7 steps) on 16 vCPUs (AMD EPYC), summing to 9.4 min.", "r²SCAN+rVV10 single point with band energies (9 atoms, 60 k-points, bands at 88 k-points, cell with vacuum): 63 s on 16 vCPUs (AMD EPYC).", "Together these used 5.7 vCPU-hours."]}}